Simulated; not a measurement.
{"formula": "CaSn2P2", "space_group": "P6_3/mmc", "property": "dielectric response", "method": {"name": "r²SCAN perturbation theory for the field, and r²SCAN+rVV10 finite displacements for the vibrations, at 0 K", "program": "dft", "known_error": "In our tests against measurements, in r²SCAN, electronic permittivities of main-group and closed-shell compounds were typically 4% too high (65 crystals), and static ones under 20 were 4% off (85, mostly measured at room temperature)."}, "notes": ["In our tests on crystals that have gaps under 1.5 eV and no Pb or Bi, the electronic permittivity was up to 40% off.", "The indices and the reflectance, at normal incidence, hold well below the gap and above the vibrations, and the polarisability is by Clausius and Mossotti's relation. A single permittivity is a mean over directions, and the single index and the reflectance follow from the mean electronic permittivity. The principal indices are listed lowest first, and the birefringence is their spread.", "Tensors have x along a and y in the plane of a and b, and a Born tensor is that of the atom at its site's listed position, with a row for each direction of the field.", "The listed frequencies are harmonic, at Γ and transverse, with each degenerate set given once, and a negative one is imaginary. Stability away from Γ wasn't calculated.", "The values leave out spin–orbit coupling."], "caution": "Some of these results are doubtful; see the notes after them.", "structure": {"cell": {"a": 3.918, "c": 21.569}, "sites": [["Ca", "2a", 0, 0, 0], ["Sn", "4f", "1/3", "2/3", 0.1502], ["P", "4f", "1/3", "2/3", 0.5846]], "relaxed_in": "r²SCAN+rVV10", "starting_structure": "a calculated one, made by putting other elements into a structure from the Materials Project or the Crystallography Open Database and relaxing it with the learned potential PET-OMat"}, "values": {"static_permittivity": 12.8, "electronic_permittivity": 9.1, "ionic_permittivity": 3.66, "refractive_index": 3.02, "principal_refractive_indices": [2.604, 3.204, 3.204], "birefringence": 0.6, "reflectance_below_the_gap": 0.252, "electronic_polarisability_Å3_per_formula_unit": 25.0, "static_permittivity_tensor": [[15.0, 0, 0], [0, 15.0, 0], [0, 0, 8.29]], "electronic_permittivity_tensor": [[10.3, 0, 0], [0, 10.3, 0], [0, 0, 6.78]], "born_charges_e": [{"site": "Ca", "mean": 2.2, "tensor": [[2.18, 0, 0], [0, 2.18, 0], [0, 0, 2.26]]}, {"site": "Sn", "mean": 1.77, "tensor": [[2.25, 0, 0], [0, 2.25, 0], [0, 0, 0.82]]}, {"site": "P", "mean": -2.87, "tensor": [[-3.34, 0, 0], [0, -3.34, 0], [0, 0, -1.95]]}], "infrared_active_frequencies_cm-1": [138, 223, 259, 304], "permittivity_that_each_adds": [0.0, 0.06, 3.15, 0.44], "other_optical_frequencies_cm-1": [-13, 26, 54, 55, 82, 87, 138, 226, 253, 253, 258, 319, 319, 332], "highest_polar_longitudinal_frequency_cm-1": 333}, "ground_state": {"method": "r²SCAN+rVV10", "program": "dft", "energy_above_hull_meV_per_atom": 58, "magnetic_order": "none"}, "notes_on_the_results": {"notes": ["The least direct gap is only 1.42 eV in r²SCAN+rVV10, whose gaps are usually too narrow, so the electronic permittivity and the figures that grow with it may be too large. In our tests r²SCAN's ε∞ was 7% above measurement in GaAs, but 29% in Cu₂O, whose band edge has d states.", "Of the 3.66 that the ions add to the mean permittivity, 3.15 comes from the vibration at 259 cm⁻¹ (kinetic energy 77% P and 14% Ca) and 0.44 from that at 304 cm⁻¹ (78% P and 13% Ca).", "The lowest optical vibration's kinetic energy is 70% Sn, 18% P and 12% Ca, and the highest one's 75% P and 18% Ca.", "The lowest frequency is too near zero to tell whether the crystal would distort, since for such a vibration a real one under 20 cm⁻¹ can't be told from an imaginary one.", "The structure's symmetry forbids piezoelectricity.", "The remaining notes are on the crystal's structure and ground state.", "The crystal lies 58 meV per atom above another structure of this formula, one from Alexandria in space group R-3m.", "At its size, the gap in r²SCAN+rVV10 is typically 20 to 40% too narrow, by our tests, and can be under half the real one."]}, "run_times": {"this_property": ["r²SCAN+rVV10 finite-difference Γ-point phonons with their ground state (10 atoms, 128 k-points): 90 s on 16 vCPUs (Intel Xeon).", "r²SCAN DFPT permittivity and Born charges with their ground state (10 atoms, 128 k-points, 200-point k-mesh for the field's response in a reduced basis, 1,296-point k-mesh for the sum of the electric susceptibility): 37 s on one H100 GPU.", "Together these used 24 vCPU-minutes and 37 s of an H100."]}}